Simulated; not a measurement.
{"formula": "CaMn8S16", "space_group": "P-3m1", "property": "surface energy and work function", "of": {"face": "(0 0 0 1)", "termination": "4 S, with 4 Mn at 1.30 Å beneath it as cut"}, "method": {"name": "r²SCAN+rVV10 on a slab", "program": "dft", "known_error": "In our r²SCAN tests on four faces of Fe and Ni, work functions were 0.25 to 1.0 eV too low, and Fe's mean surface energy matched measurement; other magnets' are untested."}, "notes": ["The slab was started in the crystal's magnetic order, and no other was tried at the face.", "The surface stress is rough: in our test on one face of a metal, it went from 0.8 to 1.9 N/m with the mesh and the thickness.", "Layers, chains or molecules can stay where the learned potential left them, with forces under the limit, so the outer atoms' moves are unsure.", "The moments are sizes, for each element's outermost atoms, however deep those lie. Each is within a sphere whose radius is about 0.4 of its atom's shortest bond, so a change in that bond at the face changes the value by that alone.", "The cut breaks no bond between nearest neighbours.", "The slab is bare and stoichiometric. A learned potential (PET-OMat) chose its cut and starting positions, from which r²SCAN+rVV10 relaxed it. A reconstruction may have been missed, and no other thickness was tried.", "The remaining notes are on the crystal's structure and ground state.", "Without a U, r²SCAN+rVV10 can turn an insulating sulfide or selenide with moments into a metal, as r²SCAN did GaV₄S₈ in our tests, though most such metals had no gap in HSE06 either.", "r²SCAN+rVV10 can give a metal moments that are too large, or that the real one lacks, and can choose the wrong order."], "caution": "The crystal's structure or ground state is in some doubt; see the notes after the results.", "values": {"surface_energy_J_per_m2": 0.21, "cleavage_energy_meV_per_A2": 25.7, "work_function_eV": 5.59, "tensile_surface_stress_averaged_over_directions_N_per_m": 0.4, "outer_atoms_move_out_from_slab_middle_A": {"S": 0.0}, "moment_within_spheres_of_topmost_atoms_μB": {"Mn": 3.22}, "their_moment_within_spheres_in_the_crystal_μB": {"Mn": 3.24}}, "structure": {"cell": {"a": 6.796, "c": 12.05}, "sites": [["Ca", "1a", 0, 0, 0], ["Mn", "2c", 0, 0, 0.2785], ["Mn", "6i", 0.4977, 0.5023, 0.2754], ["S", "2d", "1/3", "2/3", 0.1643], ["S", "2d", "1/3", "2/3", 0.6183], ["S", "6i", 0.1669, 0.8331, 0.3846], ["S", "6i", 0.167, 0.833, 0.8353]], "relaxed_in": "r²SCAN+rVV10", "starting_structure": "a guess, made by putting other elements into another crystal's structure, and relaxing or resizing it with learned potentials", "slab": {"atoms": 25, "thickness_A": 12.0, "surface_cell": {"a": 6.8, "b": 6.8, "gamma": 120.0}}}, "ground_state": {"method": "r²SCAN+rVV10", "program": "dft", "energy_above_hull_meV_per_atom": 34, "magnetic_order": "ferromagnetic", "kind_of_order_is_decided_in_this_method": false}, "notes_on_the_results": {"notes": ["The remaining notes are on the crystal's structure and ground state.", "The magnetic order is undecided, since the lowest states are too close to rank with confidence."]}, "run_times": {"this_property": ["The learned potential PET-OMat, first guess at the structure, which DFT may not use (25 atoms): 7 s on 4 vCPUs (Intel Xeon).", "The learned potential PET-OMat, screening and relaxations of candidate slabs, 2 runs: 2.0 min (at most 96 atoms, 6 faces) and 3.5 min (at most 154 atoms, 7 faces) on 16 vCPUs (Intel Xeon).", "r²SCAN+rVV10 relaxation in a fixed cell (25 atoms, 36 k-points, spin-polarised, cell with vacuum, 2 steps): 33 s on 16 vCPUs (Intel Xeon).", "r²SCAN+rVV10 single point, 2 runs (25 atoms, spin-polarised): 38 s (64 k-points, cell with vacuum) and 57 s (384 k-points) on 16 vCPUs (Intel Xeon).", "Together these used 2.1 vCPU-hours."]}}